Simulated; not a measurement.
{"material": "amorphous Y₂O₃", "defect": "interstitial Cl", "method": "These results are calculated by density functional theory, in the hybrid HSE06 unless a key names another functional. The film is modelled by 6 periodic cells, with no surface, which were chosen from 12 for a low energy and a wide gap. First the learned potential PET-MAD-S 1.6 quenched them from the melt at about 600 K/ps, with springs to keep hot anions from pairing. r²SCAN then aged each by keeping whichever of over 100 local disturbances lowered it, and r²SCAN+rVV10 relaxed it to zero stress. Plain r²SCAN then relaxed its atoms once more. Each site is a random hollow of a cell. The film only relaxes about the defect, and isn't melted or annealed with it, so an impurity that was there during growth may be bonded otherwise. The search can move the defect by a bond or more, and to another place at each charge. Our plane-wave PAW DFT code relaxed each charge at fixed volume and spin, first in r²SCAN (500 eV) from distorted starts and from the neighbouring charges' structures, and then in HSE06 (450 eV) from the best of those, at the k-point (¼, ¼, ¼), with Γ too for the band edges. Spin–orbit coupling and zero-point motion are left out. Charged cells have Kumagai and Oba's correction, and vertical levels that of Gake et al., both in our own code, with the film's dielectric constants from perturbation theory in r²SCAN, at Γ in one to three of its cells.", "known_error": "In our tests, mostly on vacancies, H and main-group guests in oxides and nitrides, a site's thermodynamic level in HSE06 moved by 0.05 eV in VASP at the same structures (root mean square), by 0.2 in a cell four times as large, and by 0.2 with 60% more starts, which moved a mean of six sites by 0.1. Most hardly moved, and a few by 1 eV or more. Those starts moved HSE06's vertical levels by 0.4 eV, and formation energies in both HSE06 and r²SCAN by 0.2, apart from two sites in Si₃N₄. Where we compared them, HSE06's gaps of such cells lay from about 1.5 eV under measured ones (SiO₂ and AlN) to about 1 over (Nb₂O₅), so whether a level near an edge is in a real film's gap isn't settled.", "check_against_measurements": "In HSE06, eleven vertical levels in amorphous oxides were 0.9 eV from measured absorption, photoemission and detrapping energies (root mean square), which misses our bar of 0.6, though an absorption also has the attraction that these leave out. The error in a change was 1.2 eV, against 2.1 for predicting none. HSE06's thermodynamic levels in two silicate glasses failed against redox potentials in melts: under 80% of pairs were in order, and changes were worse than predicting none. A melt compensates each charge and these cells don't, and the errors follow the defect's charge, by about 1 eV for each unit.", "definitions": "A level is the Fermi level at which two relaxed charges are equal in energy, whatever barrier lies between them. A vertical level keeps the atoms of its first charge, and has no attraction between electron and hole. Each method's edges are its own highest filled and lowest empty levels of the same cell with nothing added. They can be tail states, and they and the film's own traps can lie on the miscoordinated atoms that a fast quench leaves. U is the level at which a charge gains an electron less that at which it loses one. It is given only at sites where every carrier is on or beside the defect, so its mean needn't be the difference of the mean levels. A carrier counts as spread if under about half of it lies in a sphere of 15 atoms' volume. So small a cell can't hold a shallow, hydrogen-like state. A state with no unpaired electron is spin-restricted. Each method has its own state of each charge, which is the lowest that it found, except that one with a spread carrier has to be 0.7 eV lower to count, and one with a carrier trapped elsewhere 0.5 eV. Charges that weren't tried can be lower, as the film itself can trap further carriers. A bond is any contact within 0.45 Å of the covalent radii's sum that no third atom bridges at over 80°. Formation energies have the Fermi level at the method's own valence edge, and exchange atoms with Cl₂ molecules. They leave out what the glass itself gained, where undoing the defect shows a gain. An atom's spin or share is that in its Voronoi cell.", "charges_tried": ["+1", "0", "−1"], "site": "5 of 6", "place_angstrom": [9.85, 6.77, 7.42], "the_host_cells_atoms_by_number_of_bonds_in_r2scan": {"O": {"3": 5, "4": 52, "5": 5, "6": 1}, "Y": {"5": 7, "6": 26, "7": 9}}, "structure_before_relaxing_made_from_the_r2scan_host": {"lattice_angstrom": [[11.606, -0.071, -0.115], [-0.07, 11.748, 0.019], [-0.113, 0.019, 11.492]], "positions_angstrom": {"O1": [10.02, 11.46, 0.29], "O2": [5.83, 6.68, 4.53], "O3": [5.12, 6.99, 0.14], "O4": [5.86, 2.16, 5.34], "O5": [7.75, 8.79, 0.05], "O6": [5.95, 8.96, 6.65], "O7": [10.16, 11.5, 8.87], "O8": [7.33, 9.49, 8.81], "O9": [3.07, 3.75, 8.38], "O10": [5.1, 6.6, 9.06], "O11": [9.35, 2.87, 2.49], "O12": [8.07, 8.99, 4.51], "O13": [7.64, 5.45, 11.16], "O14": [9.3, 3.18, 8.11], "O15": [1.24, 4.76, 2.59], "O16": [7.51, 0.63, 9.1], "O17": [7.93, 6.79, 2.24], "O18": [1.16, 11.25, 11.47], "O19": [6.03, 9.17, 2.44], "O20": [0.23, 3.73, 6.17], "O21": [3.71, 4.1, 11.32], "O22": [0.75, 6.33, 7.71], "O23": [4.55, 1.02, 8.85], "O24": [3.56, 6.6, 2.32], "O25": [1.36, 7.39, 4.32], "O26": [1.28, 2.33, 0.4], "O27": [5.48, 4.69, 6.63], "O28": [10.47, 6.17, 4.54], "O29": [8.05, 6.95, 6.63], "O30": [3.5, 7.1, 6.79], "O31": [1.9, 6.81, 10.3], "O32": [2.93, 2.12, 5.91], "O33": [4.46, 9.83, 8.83], "O34": [0.55, 2.98, 9.22], "O35": [1.55, 0.53, 8.9], "O36": [5.76, 4.65, 2.21], "O37": [11.71, 2.28, 3.41], "O38": [7.71, 11.38, 6.36], "O39": [3.32, 11.13, 2.91], "O40": [9.93, 2.49, 11.21], "O41": [8.01, 4.54, 4.17], "O42": [1.34, 8.44, 1.75], "O43": [7.36, 2.76, 0.34], "O44": [10.38, 8.77, 10.64], "O45": [3.64, 4.59, 4.29], "O46": [10.52, 8.72, 7.36], "O47": [6.99, 11.58, 0.38], "O48": [9.33, 1.84, 5.33], "O49": [1.23, 9.65, 5.9], "O50": [4.47, 11.13, 6.07], "O51": [4.02, 9.57, 11.51], "O52": [10.23, 5.37, 1.35], "O53": [5.89, 11.7, 3.49], "O54": [3.1, 2.28, 2.96], "O55": [11.45, 0.51, 6.31], "O56": [3.75, 8.88, 4.64], "O57": [10.14, 8.36, 1.98], "O58": [1.7, 9.36, 8.74], "O59": [6.21, 3.4, 9.33], "O60": [-1.37, 5.92, 9.82], "O61": [0.49, 11.15, 2.89], "O62": [3.98, 0.79, 0.1], "O63": [8.89, 11.62, 3.09], "Y64": [11.05, 4.48, 8.16], "Y65": [1.29, 2.04, 7.31], "Y66": [5.9, 6.76, 6.98], "Y67": [10.87, 0.44, 4.15], "Y68": [3.0, 7.7, 0.5], "Y69": [3.5, 4.34, 1.99], "Y70": [5.75, 9.66, 4.62], "Y71": [9.14, 1.1, 7.5], "Y72": [5.92, 11.11, 7.82], "Y73": [2.93, 10.94, 10.0], "Y74": [8.73, 1.19, 1.16], "Y75": [2.66, 2.59, 10.25], "Y76": [5.09, 10.95, 1.5], "Y77": [8.31, 9.07, 6.86], "Y78": [11.31, 3.44, 1.38], "Y79": [1.81, 3.44, 4.46], "Y80": [5.71, 8.55, 10.22], "Y81": [5.97, 1.46, 10.52], "Y82": [1.9, 9.57, 3.72], "Y83": [8.55, 10.51, 10.28], "Y84": [10.03, 3.69, 4.56], "Y85": [9.22, 7.06, 0.11], "Y86": [4.16, 0.9, 4.5], "Y87": [3.44, 6.72, 4.57], "Y88": [11.41, 0.99, 10.36], "Y89": [11.44, 9.84, 0.88], "Y90": [5.53, 5.09, 10.64], "Y91": [0.03, 6.72, 2.7], "Y92": [8.31, 6.74, 4.47], "Y93": [8.25, 9.46, 2.32], "Y94": [2.88, 5.96, 8.52], "Y95": [5.84, 4.29, 4.56], "Y96": [0.21, 10.6, 7.73], "Y97": [4.86, 2.85, 7.46], "Y98": [8.44, 3.7, 10.05], "Y99": [0.1, 7.53, 6.05], "Y100": [5.78, 7.0, 2.2], "Y101": [7.98, 4.49, 1.81], "Y102": [2.11, 0.73, 1.7], "Y103": [7.55, 0.89, 4.58], "Y104": [3.33, 9.3, 6.91], "Y105": [0.04, 7.68, 9.42], "Cl106": [9.85, 6.77, 7.42]}}, "gap_in_hse06_ev": 5.01, "gap_in_r2scan_ev": 3.98, "levels": [{"charges": "+1/0", "above_valence_edge_in_hse06_ev": 1.51, "below_conduction_edge_in_hse06_ev": 3.5, "above_valence_edge_in_r2scan_ev": 0.63, "notes_on_hse06": ["Here a carrier lies mainly on the film's atoms beyond the defect's first neighbours at charge 0, in a trap that the film has anyway or that the defect made."]}, {"charges": "0/−1", "above_valence_edge_in_hse06_ev": 0.83, "below_conduction_edge_in_hse06_ev": 4.18, "above_valence_edge_in_r2scan_ev": 0.17, "notes_on_hse06": ["Here a carrier lies mainly on the film's atoms beyond the defect's first neighbours at charge 0, in a trap that the film has anyway or that the defect made."]}, {"charges": "+1/−1", "above_valence_edge_in_hse06_ev": 1.17, "below_conduction_edge_in_hse06_ev": 3.84, "above_valence_edge_in_r2scan_ev": 0.4}], "states_in_hse06": [{"charge": "+1", "unpaired_electrons": 0, "carriers": "on or beside the defect", "lowest_of_the_charges_tried_at_fermi_levels": "below 1.17 eV", "formation_energy_in_hse06_ev": -1.87, "formation_energy_in_r2scan_ev": -1.35, "correction_included_in_hse06_ev": 0.24, "bonds_of_the_added_Cl": "O at 1.78 Å", "new_bonds_between_anions": ["O60–Cl106 at 1.78 Å"], "unpaired_electrons_tried_in_either_method": [0, 2], "starts": {"HSE06": 1, "r²SCAN": 22}, "largest_force_ev_per_angstrom": 0.046, "relaxed_positions_of_atoms_that_moved_over_0.15_angstrom": {"O44": [10.44, 8.63, 10.7], "O60": [-1.5, 5.77, 9.82], "Y64": [11.14, 4.35, 8.04], "Y85": [9.16, 7.11, 0.24], "Y105": [0.18, 7.77, 9.43], "Cl106": [9.09, 6.27, 8.36]}}, {"charge": "0", "unpaired_electrons": 1, "carriers": "some trapped elsewhere in the film", "formation_energy_in_hse06_ev": -0.35, "formation_energy_in_r2scan_ev": -0.73, "bonds_of_the_added_Cl": "Y at 2.84, Y at 2.86, Y at 2.96, Y at 3.06, Y at 3.16 Å", "atoms_with_most_spin": [{"atom": "O21", "spin": 0.53, "from_the_added_atom_angstrom": 6.0, "bonds": "Y at 2.27, Y at 2.28, Y at 2.36, Y at 2.67 Å"}, {"atom": "O9", "spin": 0.44, "from_the_added_atom_angstrom": 4.9, "bonds": "Y at 2.23, Y at 2.26, Y at 2.27, Y at 2.39 Å"}], "unpaired_electrons_tried_in_either_method": [1], "starts": {"HSE06": 3, "r²SCAN": 21}, "largest_force_ev_per_angstrom": 0.027, "relaxed_positions_of_atoms_that_moved_over_0.15_angstrom": {"O7": [10.11, 11.26, 8.89], "O9": [4.2, 4.1, 9.22], "O10": [5.35, 6.75, 9.03], "O11": [9.55, 2.96, 2.57], "O13": [7.8, 5.48, 11.18], "O14": [10.8, 2.28, 8.5], "O20": [0.19, 3.59, 5.88], "O21": [4.34, 3.55, 11.34], "O23": [4.72, 1.34, 8.8], "O26": [1.4, 2.37, 0.12], "O27": [5.24, 4.74, 6.64], "O31": [2.01, 6.62, 10.26], "O32": [2.45, 1.72, 5.54], "O34": [1.75, 3.66, 8.43], "O35": [1.63, 0.65, 8.97], "O37": [12.06, 1.95, 2.9], "O43": [7.52, 2.8, 0.5], "O44": [10.55, 8.46, 10.76], "O54": [3.3, 2.3, 2.81], "O55": [11.28, 0.26, 6.29], "O58": [1.6, 9.3, 8.9], "O59": [6.82, 3.47, 9.43], "O60": [-1.17, 5.52, 9.67], "O61": [0.44, 10.98, 2.93], "O62": [4.06, 0.64, -0.02], "Y64": [11.34, 4.35, 7.92], "Y65": [1.12, 1.84, 7.18], "Y69": [3.65, 4.29, 1.94], "Y71": [9.32, 1.0, 7.49], "Y73": [2.82, 10.81, 10.13], "Y75": [2.91, 2.41, 10.01], "Y78": [11.45, 3.46, 1.28], "Y79": [1.78, 3.33, 4.26], "Y81": [6.07, 1.63, 10.68], "Y83": [8.4, 10.66, 10.31], "Y84": [9.87, 3.76, 4.62], "Y85": [9.16, 7.18, 0.3], "Y90": [5.73, 5.16, 10.5], "Y94": [2.9, 5.74, 8.44], "Y96": [0.14, 10.4, 7.76], "Y97": [5.66, 2.98, 7.7], "Y98": [8.85, 3.9, 10.14], "Y105": [0.11, 7.45, 9.46], "Cl106": [8.62, 3.96, 7.19]}}, {"charge": "−1", "unpaired_electrons": 0, "lowest_of_the_charges_tried_at_fermi_levels": "above 1.17 eV", "formation_energy_in_hse06_ev": 0.48, "formation_energy_in_r2scan_ev": -0.56, "correction_included_in_hse06_ev": -0.08, "bonds_of_the_added_Cl": "Y at 2.80, Y at 2.88, Y at 2.96, Y at 3.04, Y at 3.23 Å", "unpaired_electrons_tried_in_either_method": [0], "starts": {"HSE06": 1, "r²SCAN": 10}, "largest_force_ev_per_angstrom": 0.016, "relaxed_positions_of_atoms_that_moved_over_0.15_angstrom": {"O7": [10.13, 11.27, 8.89], "O9": [4.19, 4.12, 8.93], "O10": [5.28, 6.75, 9.02], "O11": [9.56, 2.96, 2.58], "O14": [10.79, 2.29, 8.51], "O20": [0.2, 3.63, 5.9], "O21": [4.27, 3.59, 11.49], "O23": [4.71, 1.31, 8.86], "O26": [1.4, 2.38, 0.14], "O31": [1.98, 6.64, 10.26], "O32": [2.51, 1.78, 5.62], "O34": [1.66, 3.71, 8.53], "O37": [12.07, 1.95, 2.93], "O43": [7.55, 2.8, 0.5], "O44": [10.52, 8.51, 10.74], "O54": [3.3, 2.29, 2.86], "O55": [11.3, 0.3, 6.29], "O58": [1.63, 9.32, 8.88], "O59": [6.77, 3.43, 9.44], "O60": [-1.23, 5.58, 9.69], "O61": [0.43, 10.99, 2.93], "O62": [4.08, 0.63, 0.03], "Y64": [11.3, 4.39, 7.96], "Y65": [1.13, 1.9, 7.22], "Y69": [3.69, 4.27, 1.93], "Y71": [9.32, 1.02, 7.5], "Y73": [2.86, 10.88, 10.12], "Y74": [8.87, 1.24, 1.23], "Y75": [2.99, 2.57, 10.05], "Y78": [11.46, 3.46, 1.29], "Y79": [1.8, 3.35, 4.29], "Y81": [6.07, 1.6, 10.71], "Y83": [8.43, 10.64, 10.3], "Y84": [9.88, 3.78, 4.63], "Y85": [9.16, 7.16, 0.26], "Y90": [5.59, 5.06, 10.47], "Y94": [2.88, 5.76, 8.43], "Y96": [0.17, 10.45, 7.76], "Y97": [5.59, 3.0, 7.7], "Y98": [8.79, 3.91, 10.16], "Y105": [0.1, 7.5, 9.45], "Cl106": [8.64, 3.96, 7.21]}}]}